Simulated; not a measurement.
{"formula": "ZnGa4As4S", "space_group": "R3m", "property": "vacancy", "of": {"defect": "Zn vacancy", "charge": 0}, "method": {"name": "r²SCAN supercell, relaxed in a fixed cell", "program": "dft", "known_error": "In 25 pure metals the vacancy's energy was 0.3 eV from the measured one on average and up to 1.1 eV off, and five vacancies other than O's in compounds with a gap were 0.2 to 1.1 eV too low; no alloy or metallic compound was checked, and of magnetic compounds only two oxides, whose O vacancies were 0.3 and 0.9 eV too high."}, "notes": ["It is in a supercell of 70 atoms that repeats every 10.5 Å.", "In the compound the chemical potential of Zn is at most its element's, and wherever it is lower, the vacancy costs less by as much.", "This functional tends to spread holes that may really be localised, with a distortion and a deep level, and no starting structure was made to localise a single one.", "Only the neutral defect was calculated, though in a crystal with a gap a charged one may cost less."], "structure": {"cell": {"a": 3.977, "c": 48.6}, "sites": [["Zn", "3a", 0, 0, 0], ["Ga", "3a", 0, 0, 0.1994], ["Ga", "3a", 0, 0, 0.3978], ["Ga", "3a", 0, 0, 0.6003], ["Ga", "3a", 0, 0, 0.7985], ["As", "3a", 0, 0, 0.1486], ["As", "3a", 0, 0, 0.5496], ["As", "3a", 0, 0, 0.7477], ["As", "3a", 0, 0, 0.9505], ["S", "3a", 0, 0, 0.3501]], "relaxed_in": "r²SCAN", "starting_structure": "a calculated one, made by putting other elements into a structure from the Materials Project or the Crystallography Open Database and relaxing it with the learned potential PET-OMat"}, "values": {"formation_energy_with_its_atom_put_in_its_element_eV": 2.31, "the_same_with_no_atom_moved_eV": 2.69, "element_as": "hcp Zn (space group P6_3/mmc)", "change_of_net_moment_muB": null}, "ground_state": {"method": "r²SCAN", "program": "dft", "energy_above_hull_meV_per_atom": 22, "magnetic_order": "none"}, "notes_on_the_results": {"notes": ["Relaxing moves the nearest atoms: 1 As by 0.14 Å outwards; 3 S by 0.05 Å outwards.", "It has a moment of 0.95 μB. This cell's electrons don't divide between the spins in whole numbers, as a lone defect's would, so its moment is unsure. The crystal's gap in r²SCAN is 1.04 eV, and the vacancy leaves 1.0 empty states in it, about 0.3 eV above the valence band, and 1.0 holes in the valence band or near it. Electrons or holes crowd the band of so small a cell, and an estimate of that, 0.16 eV, has been taken off the energy. Even so, the vacancy's energy can lie 0.5 eV from a lone one's.", "A learned potential (PET-OMat) gave DFT its first guess, and found no other low minimum by pushing the atoms around this vacancy. Two further starting structures for DFT had a new bond between two of the vacancy's anions. Those gave no clearly lower form.", "The remaining notes are on the crystal's structure and ground state.", "At its size, the gap in r²SCAN is typically 20 to 40% too narrow, by our tests, and can be under half the real one."]}, "run_times": {"this_property": ["The learned potential PET-OMat, relaxations of a supercell with a vacancy (69 atoms, 1 defect position): 33 s on 16 vCPUs (AMD EPYC).", "r²SCAN relaxation in a fixed cell, 7 runs (4 k-points): from 38 s (70 atoms, 5 steps) to 75 s (69 atoms, 12 steps) on 16 vCPUs (AMD EPYC), summing to 7.1 min.", "r²SCAN single point, 8 runs (69 atoms, spin-polarised): from 26 s (4 k-points) to 98 s (12 k-points) on 16 vCPUs (AMD EPYC), summing to 6.2 min.", "r²SCAN single point, 2 runs (10 atoms): 10 s (28 k-points) and 20 s (84 k-points) on 4 vCPUs (AMD EPYC).", "Together these used 3.7 vCPU-hours.", "Its runs, timed or not, include those on the perfect crystal, but not any shared ones behind its element's energy."]}}